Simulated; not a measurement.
{"formula": "C13H11Cl2N", "space_group": "P-1", "property": "orbital make-up of the electronic states", "method": {"name": "r²SCAN+rVV10, with Löwdin's projections of the states", "program": "our DFT code", "known_error": "In our tests on 61 crystals, our DFT code and VASP agreed within 0.05 eV on a centre and 1 point on a share nine times in ten, but another choice of orbitals often changes a share by 10 to 60% of itself, and typically moves a centre by 0.1 eV, or by 0.3 for an early metal's d and 0.7 for a metal's p."}, "notes": ["Our DFT code projects the states on free atoms' orbitals, made orthogonal by Löwdin's method, and our own script averages over energy, so counts and shares are approximate.", "A shell's centre is the mean energy of the middle 80% of its filled states, over all its element's atoms, and its marks are the means around their 10% and 90% points. Its count includes its share of the bonds, so a formally empty shell has one too.", "What a shell has below the lowest energy that is counted, as in the 2s bands of N, O and F, is left out, so its count can be short.", "Energies are from the valence-band top, and states are counted down to −12 eV. A shell may have gaps between its marks, so its centre is a mean and needn't be a level. Weight in a distant band can pull a mark far out, and the centre too.", "The shares of the highest filled and the lowest empty state are means over any states that are degenerate with them. Those within 0.3 eV can differ, since a flatter band nearby can outweigh that state.", "The rest of the states lies in shells that aren't named, such as most elements' outer s, or in no orbital, as between the atoms.", "The remaining notes are on the crystal's structure and ground state.", "In a crystal of molecules, the gap in r²SCAN+rVV10 was typically 35 to 45% narrower than by G₀W₀ in our tests."], "structure": {"cell": {"a": 8.191, "b": 8.727, "c": 9.064, "alpha": 108.55, "beta": 96.29, "gamma": 114.95}, "sites": [["C", "2i", 0.0161, 0.1656, 0.3763], ["C", "2i", 0.0204, 0.9753, 0.7743], ["C", "2i", 0.0695, 0.7225, 0.3825], ["C", "2i", 0.0928, 0.4441, 0.6711], ["C", "2i", 0.1134, 0.8711, 0.5299], ["C", "2i", 0.1457, 0.601, 0.8305], ["C", "2i", 0.1775, 0.1445, 0.8264], ["C", "2i", 0.2127, 0.4614, 0.5675], ["C", "2i", 0.2723, 0.0479, 0.588], ["C", "2i", 0.305, 0.1836, 0.7341], ["C", "2i", 0.3574, 0.7263, 0.8971], ["C", "2i", 0.3992, 0.633, 0.6186], ["C", "2i", 0.4359, 0.7946, 0.7723], ["H", "2i", 0.0788, 0.0539, 0.1556], ["H", "2i", 0.0772, 0.6811, 0.8144], ["H", "2i", 0.0895, 0.5456, 0.9167], ["H", "2i", 0.3692, 0.0763, 0.5158], ["H", "2i", 0.3714, 0.8734, 0.7452], ["H", "2i", 0.3897, 0.8425, 1.0096], ["H", "2i", 0.4127, 0.6715, 0.5151], ["H", "2i", 0.4267, 0.3196, 0.7786], ["H", "2i", 0.4227, 0.6495, 0.9274], ["H", "2i", 0.4128, 0.111, 0.1794], ["H", "2i", 0.5082, 0.5935, 0.636], ["N", "2i", 0.1739, 0.3297, 0.4253], ["Cl", "2i", 0.2187, 0.3172, 0.0107], ["Cl", "2i", 0.2261, 0.7543, 0.2661]], "relaxed_in": "r²SCAN+rVV10", "starting_structure": "a measured one from the Crystallography Open Database"}, "values": {"filled_shells": {"C 2p": {"electrons_per_atom": 2.8, "centre_eV": -4.68, "lower_mark_eV": -9.2, "upper_mark_eV": -1.1}, "H 1s": {"electrons_per_atom": 0.7, "centre_eV": -4.93, "lower_mark_eV": -9.6, "upper_mark_eV": -2.0}, "N 2p": {"electrons_per_atom": 3.6, "centre_eV": -2.99, "lower_mark_eV": -8.7, "upper_mark_eV": -0.3}, "Cl 3p": {"electrons_per_atom": 5.1, "centre_eV": -3.17, "lower_mark_eV": -6.5, "upper_mark_eV": -1.4}}, "shares_within_0.3_eV_of_the_valence_band_top_percent": {"C 2p": 71, "Cl 3p": 12, "N 2p": 12, "H 1s": 3, "the rest": 1}, "shares_within_0.3_eV_of_the_conduction_band_bottom_percent": {"C 2p": 76, "N 2p": 13, "Cl 3p": 3, "H 1s": 3, "the rest": 4}, "shares_of_the_highest_filled_state_percent": {"C 2p": 77, "Cl 3p": 11, "H 1s": 6, "N 2p": 5, "the rest": 1}, "shares_of_the_lowest_empty_state_percent": {"C 2p": 77, "N 2p": 11, "Cl 3p": 3, "H 1s": 3, "the rest": 5}}, "ground_state": {"method": "r²SCAN+rVV10", "program": "our DFT code", "energy_above_hull_meV_per_atom": 199, "magnetic_order": "none"}, "run_times": {"this_property": ["Our DFT code, r²SCAN+rVV10 single point with density of states (54 atoms, 48 k-points, 448-point k-mesh for the density of states): 2.1 min on 16 vCPUs (AMD EPYC)."]}}